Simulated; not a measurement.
{"formula": "CaScZrPt2", "space_group": "I-4m2", "property": "optical response and colour of a metal", "method": {"name": "r²SCAN", "program": "dft", "known_error": "In our tests on 21 metals, its reflectance near 633 nm missed the measured one by 4 percentage points in the median, but by 19 to 28 in copper, TiN and AuAl₂, and in an earlier test by 38 in VN."}, "notes": ["The spectrum is that of independent particles, without local fields or spin–orbit coupling. The free electrons' damping isn't calculated, but taken as 0.1 eV. The transitions between bands are smeared by 0.1 eV, and their lifetimes, which would smooth peaks and dips, are left out.", "A reflectance is a flat surface's at normal incidence, and the colour is that of its mirror reflection in daylight. They and ε are means over polarisations. The film is free-standing and has that mean ε, and the sunlight is AM1.5G. The sphere is far smaller than the wavelength, and a value for a range is a mean over photon energy. The dip is the lowest clear local minimum from 390 to 750 nm, and its place is only rough.", "The lowest plasmon is taken as the first energy at which ε₁ rises through zero with an ε₂ under 2, or under 5 if that zero is sharp. The strongest peak of energy loss can lie far higher. Over 8 eV ε₁ often grazes zero, so the plasmon can be many eV wide, and another zero could have counted. Its energy hasn't been tested against measurement."], "values": {"unscreened_plasma_energy_of_free_electrons_eV": 3.1, "least_unscreened_plasma_energy_over_polarisations_eV": 3.0, "polarisation_of_plasmon_and_onset": "none, as they are those of the mean ε", "lowest_plasmon_eV": 12.11, "interband_onset_eV": null, "reflectance_percent": {"450 nm": 34, "550 nm": 47, "633 nm": 42, "650 nm": 42}, "permittivity_at_633_nm": {"ε1": 3.7, "ε2": 13}, "dip_in_reflectance": {"wavelength_nm": 430, "reflectance_percent": 32}, "interband_ε2": {"0.5 eV": 60, "0.75 eV": 36, "1 eV": 19, "1.25 eV": 13, "1.5 eV": 15, "2 eV": 13, "3 eV": 7.4, "5 eV": 9.5}, "colour_CIELAB": {"L*": 73, "a*": -7, "b*": 11, "C*": 13}, "sunlight_absorbed_by_an_opaque_piece_percent": 51, "daylight_through_a_10_nm_film_percent": 32, "width_of_hyperbolic_range_eV": 0.0, "absorption_of_a_small_sphere_in_water_um2_per_um3": {"400 to 700 nm": 19, "700 to 1350 nm": 8.3}, "mean_interband_ε2_from_800_to_2500_nm": 26}, "structure": {"cell": {"a": 4.549, "c": 11}, "sites": [["Ca", "2a", 0, 0, 0], ["Sc", "2c", 0, 0.5, 0.25], ["Zr", "2d", 0, 0.5, 0.75], ["Pt", "4e", 0, 0, 0.3816]], "relaxed_in": "r²SCAN", "starting_structure": "a calculated one from the Alexandria database"}, "ground_state": {"method": "r²SCAN", "program": "dft", "energy_above_hull_meV_per_atom": 53, "magnetic_order": "none"}, "notes_on_the_results": {"notes": ["The free electrons' plasma energy is 3.10 eV (3.0 across c and 3.3 along c). The mean ε₁ first rises through zero at 1.30 eV, but with an ε₂ of 14 that is too damped to count as a plasmon. The lowest zero that is sharp, or has little loss, is the plasmon at 12.11 eV.", "Up to 8 eV, the mean ε₂ of the transitions between bands has local peaks of 8.3 at 3.2 eV and 11 at 4.7 eV. It is already over 1 at 0.3 eV, the lowest energy that is looked at, so no onset is given. A clear window, in which it stays under 1 just above the plasmon, is looked for only where the plasmon lies under 5 eV.", "Between 0.5 and 5 eV, a small sphere of it in water absorbs with its most prominent peak at 2.68 eV, where its cross-section for each volume is 27 μm² per μm³ and ε is −5.3 + 8.9i for the polarisation that absorbs most. By 5 eV that cross-section has risen further, to 50. The sphere's plasmon needs ε₁ near −3.5 and a small ε₂.", "From 3.20 eV to 4.23 eV, ε₁ is negative for one polarisation and positive for another, and that is the widest of several such stretches. But to count as hyperbolic it has to be larger in size than ε₂ in both, and no such range is 0.05 eV wide. Within that stretch it comes nearest at 3.72 eV, where ε is 5.1 + 6.4i across c and −2.2 + 8.2i along c."]}, "run_times": {"this_property": ["r²SCAN single point with independent-particle optics (5 atoms, 512 k-points, 93 bands, k·p interpolation between the k-points): 65 s on 4 vCPUs (AMD EPYC)."]}}